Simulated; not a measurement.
{"formula": "BaMn(SO4)2", "space_group": "R-3", "property": "lattice thermal conductivity", "of": {"temperature_K": 600}, "method": {"name": "the phonons' Boltzmann equation with three-phonon, four-phonon and isotope scattering but none by spins, and wave-like tunnelling between branches, on forces from r²SCAN+U", "program": "The DFT code, phono3py 4.13 and FourPhonon 1.3, with our own scripts for the force constants", "known_error": "In our test of r²SCAN near 300 K on 7 crystals with such strongly damped phonons, it was typically a factor of 1.4 from the measured value, and mostly too low. None of those was a metal or a magnet, or held hydrogen."}, "notes": ["The crystal is taken as perfectly ordered, and any mixing of its elements on one kind of site, as in a solid solution, would usually lower the conductivity, and greatly if their masses differ widely.", "The conductivity is a mean over directions, for the perfect lattice as it is at 0 K, whether or not that survives to this temperature.", "The force constants were fitted to the forces in 118 randomly displaced supercells, with Born charges found by perturbation theory with PBEsol+U, on the crystal as relaxed in that, with a U of 3.9 eV on Mn.", "The forces are those of the ferromagnetic state that was calculated, at 0 K. Heat that the spins carry is left out, and so is their scattering of phonons. That scattering would lower the lattice's part, above all where the spins are disordered. In our test at 300 K, MnF₂, MnO and MnTe, and NiO and Fe₂O₃ with a U, came out at 0.7 to 1.4 times their measured conductivities, but Cr₂O₃ at 3.4 times.", "The strongest bonds set the cubic forces' share, which says little of a loosely held atom.", "The carriers' medians are weighted by the heat that each mode carries, and that of the free path needn't be the product of the other two. These medians follow whichever modes still carry the heat, so more scattering can raise them.", "Branches are counted from the lowest at each wavevector.", "The phonons' mesh has 729 wavevectors, and a listed mode's share of the heat is that of all its equivalent wavevectors together. The modes nearest Γ also stand for the longer waves that the mesh misses, so their shares, and those of the lowest frequencies, depend on the mesh. The four-phonon rates are sampled at random, so the lifetime and share of a mode that is scattered mostly that way can be far off.", "Tunnelling between branches is in the conductivity, and is left out of the shares of the heat and of the medians.", "An element's sites are numbered in the order in which the structure lists them.", "The heat capacity and the diffusivity too are the vibrations' alone.", "Wavevectors q are in the reciprocal axes of the conventional cell.", "The remaining notes are on the crystal's structure and ground state.", "In our tests on oxides of divalent Mn or Ni, the gap in r²SCAN with a U was mostly too narrow, by up to 1.8 eV.", "r²SCAN+U can choose the wrong magnetic order, or give one to a crystal that really has none."], "caution": "Some of these results are doubtful; see the notes after them.", "values": {"conductivity_W_per_m_K": 1.2, "conductivity_by_axis_W_per_m_K": {"a": 1.3, "b": 1.3, "c": 1.0}, "isotopically_pure_conductivity_W_per_m_K": 1.2, "conductivity_in_100_nm_grains_W_per_m_K": 1.1, "conductivity_by_axis_within_one_100_nm_grain_W_per_m_K": {"a": 1.2, "b": 1.2, "c": 0.96}, "frequency_below_which_heat_is_carried_in_100_nm_grains_cm-1": {"50%": 55, "90%": 168}, "percent_of_heat_by_the_lowest_three_branches_in_100_nm_grains": 71, "lattice_thermal_diffusivity_mm2_per_s": 0.45, "isochoric_heat_capacity_MJ_per_m3_K": 2.72, "heat_carriers": {"median_free_path_nm": 5.7, "median_speed_km_per_s": 2.4, "median_lifetime_ps": 2.1, "percent_of_heat_capacity_that_carries_half_the_heat": 0.78}, "frequency_below_which_heat_is_carried_cm-1": {"50%": 52, "90%": 158}, "percent_of_heat_by_frequency_cm-1": {"0 to 25": 9, "25 to 50": 40, "50 to 75": 19, "75 to 100": 10, "100 to 125": 8, "125 to 150": 3, "150 to 175": 2, "175 to 200": 2, "200 to 225": 1, "225 to 250": 2, "over 250": 4}, "percent_of_heat_by_branch": {"1": 26, "2": 23, "3": 25, "4": 4, "5": 4, "6": 4, "7 to 36": 14}, "modes_that_carry_the_most_heat": [{"branch": 3, "at": "q = (1/9, 0, 0)", "equivalent_wavevectors": 6, "frequency_cm-1": 45, "speed_km_per_s": 5.1, "lifetime_ps": 3.6, "percent_of_heat": 5.3}, {"branch": 1, "at": "q = (1/9, 0, 0)", "equivalent_wavevectors": 6, "frequency_cm-1": 25, "speed_km_per_s": 3.4, "lifetime_ps": 7.3, "percent_of_heat": 4.8}, {"branch": 2, "at": "q = (1/9, 0, 0)", "equivalent_wavevectors": 6, "frequency_cm-1": 26, "speed_km_per_s": 3.4, "lifetime_ps": 5.9, "percent_of_heat": 4.0}, {"branch": 3, "at": "q = (0, 1/9, 1/3)", "equivalent_wavevectors": 6, "frequency_cm-1": 48, "speed_km_per_s": 4.5, "lifetime_ps": 3.9, "percent_of_heat": 3.7}, {"branch": 3, "at": "q = (0, 0, 1/3)", "equivalent_wavevectors": 2, "frequency_cm-1": 22, "speed_km_per_s": 4.3, "lifetime_ps": 19, "percent_of_heat": 3.5}, {"branch": 2, "at": "q = (1/9, 0, 1/3)", "equivalent_wavevectors": 6, "frequency_cm-1": 26, "speed_km_per_s": 2.5, "lifetime_ps": 12, "percent_of_heat": 3.3}, {"branch": 1, "at": "q = (1/9, 0, 1/3)", "equivalent_wavevectors": 6, "frequency_cm-1": 23, "speed_km_per_s": 2.3, "lifetime_ps": 12, "percent_of_heat": 3.0}, {"branch": 3, "at": "q = (1/9, 0, 1/3)", "equivalent_wavevectors": 6, "frequency_cm-1": 55, "speed_km_per_s": 5.0, "lifetime_ps": 2.2, "percent_of_heat": 2.4}], "heat_capacity_weighted_anharmonic_linewidth_percent_of_frequency": 7.0, "that_linewidth_without_four_phonon_scattering_percent": 3.9, "cubic_forces_at_classical_thermal_displacements_percent_of_harmonic": 18, "four_phonon_percent_of_heat_carrying_phonons_scattering": 21, "tunnelling_percent_of_conductivity": 35}, "structure": {"cell": {"a": 4.956, "c": 22.233}, "sites": [["Ba", "3a", 0, 0, 0], ["Mn", "3b", 0, 0, 0.5], ["S", "6c", 0, 0, 0.246], ["O", "6c", 0, 0, 0.3129], ["O", "18f", 0.0087, 0.2884, 0.2255]], "relaxed_in": "r²SCAN+U (U = 1.7 eV on Mn)", "starting_structure": "a calculated one from the Alexandria database"}, "ground_state": {"method": "r²SCAN+U", "program": "dft", "energy_above_hull_meV_per_atom": 9, "magnetic_order": "ferromagnetic", "kind_of_order_is_decided_in_this_method": false}, "notes_on_the_results": {"notes": ["The conductivity would be 25% higher without four-phonon scattering, and unchanged in the relaxation-time approximation.", "Our own correction for the longest sound waves, which phono3py's mesh samples poorly, gives 9% of the conductivity.", "The grains' walls are taken to scatter every phonon. The conductivity in grains includes 0.42 W/(m K) of tunnelling, which was calculated again with the walls' scattering added to the modes' widths. The values by axis within one grain include tunnelling.", "Tunnelling isn't calculated again for the mean values without four-phonon scattering and with one isotope of each element, but is held at 0.42 W/(m K).", "By the fitted force constants, the lowest optical mode at Γ is 92 cm⁻¹, moving the atoms mostly perpendicular to c, with 42% of its kinetic energy on Ba, 41% on O (38% on O2) and 12% on Mn; and the lowest mode of the waves that double the cell, at q = (0, 0, 3/2), is 58 cm⁻¹, moving the atoms mostly perpendicular to c, with 76% of its kinetic energy on Ba and 17% on O. A mode can be low because its atoms are heavy, so these shares needn't show which atom is held most loosely.", "At 600 K its phonons are strongly damped. Heat then also shifts their frequencies, which is left out, and can change the value by a third or more.", "A separate calculation of its harmonic spectrum, by frozen waves, found no imaginary mode at its own wavevectors.", "The remaining notes are on the crystal's structure and ground state.", "The magnetic order is undecided, since the lowest states are too close to rank with confidence.", "The gap depends on the order: in r²SCAN+U and on the same k-points, another state, with opposed spins and no net moment, has a gap that is 0.26 eV wider."]}, "run_times": {"this_property": ["Drawing of randomly displaced supercells: 2 s on 4 vCPUs (AMD EPYC).", "r²SCAN+U single point, 118 runs (spin-polarised): from 8 s (36 atoms, 2×2×2 k-mesh) to 22 s (60 atoms, 12 k-points) on 16 vCPUs (AMD EPYC), summing to 25 min.", "r²SCAN+U single point, 4 runs (36 atoms, 6 k-points, spin-polarised): 19 to 21 s each on 4 vCPUs (AMD EPYC), summing to 80 s.", "PBEsol+U single point, 2 runs (12 atoms, spin-polarised): 8 s (64 k-points) and 19 s (256 k-points) on 4 vCPUs (AMD EPYC).", "PBEsol+U relaxation (12 atoms, 64 k-points, spin-polarised, 6 steps): 17 s on 4 vCPUs (AMD EPYC).", "PBEsol+U single point with band energies (12 atoms, 256 k-points, bands at 68 k-points, spin-polarised): 12 s on 16 vCPUs (AMD EPYC).", "PBEsol+U single point with band energies (12 atoms, 256 k-points, bands at 22 k-points, spin-polarised): 23 s on 4 vCPUs (AMD EPYC).", "PBEsol+U DFPT permittivity and Born charges with their ground state (12 atoms, 64 k-points, further k-points of its own for the field's response, spin-polarised): 15 s on 16 vCPUs (AMD EPYC).", "phono3py and FourPhonon, phonon Boltzmann transport with three-phonon scattering and randomly sampled four-phonon processes, after a fit of force constants to given forces (12 atoms, 729 three-phonon q-points): 3.4 min on 16 vCPUs (AMD EPYC).", "Together these used 7.8 vCPU-hours."]}}